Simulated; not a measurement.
{"what": "the Si 2p and O 1s XPS lines at a defect", "defect": "a vacancy of O", "place": "2.7 Å into the amorphous SiO₂ from interface 1, monolayer MoS₂ under amorphous SiO₂", "stack": "amorphous SiO₂ on monolayer MoS₂", "series": ["XPS lines: the O vacancy in a stack of amorphous SiO₂ on monolayer MoS₂, by its depth at interface 1, monolayer MoS₂ under amorphous SiO₂"], "model": "The clean cell has 183 atoms and is 12.7 × 11.0 Å in the plane. It repeats 6 Å of monolayer MoS₂ and 16 Å of amorphous SiO₂, with no vacuum. The periodic stack alternates unstrained monolayer MoS₂ with amorphous SiO₂, whose outermost O atoms are 14 Å apart, across van der Waals gaps. The oxide's faces have 2.9 hydroxyl groups per nm². The oxide was melted and quenched alone, between flat walls, on the learned potential NEP89, and then annealed on the learned potential PET-MAD, while a restraint kept the film from polarising along the normal. This one was chosen from 8 that r²SCAN+rVV10 relaxed, by their energies, gaps, built-in fields and odd coordinations. r²SCAN+rVV10 aged it by keeping whichever of 84 local disturbances lowered it, and relaxed its atoms and its period. It is one model of many possible local structures.", "method": "XPS binding energies by ΔSCF in VASP 6.6.1, with plane waves to 420 eV and PAW potentials, in the screened hybrid HSE06, the meta-GGA r²SCAN and the GGA PBEsol, each self-consistent. A binding energy is the total energy with one core electron taken from one atom, less the ground state's, with the atoms held. The valence electrons relax about the hole. The hole is spherical and has no spin, and the other core electrons are frozen, so there are no multiplets, spin–orbit splittings, satellites or widths. The structures were relaxed beforehand in our DFT code's HSE06 with D3(BJ). The runs have the one k-point (¼, ¼, ¼). The electron leaves the cell, and the hole's periodic images are removed by this study's own solution of Komsa and Pasquarello's model, with the layers' calculated optical permittivities. That leaves a lone hole at its nearest interface, with the thick layer on each side going on for ever, and with any layer of under 8.5 Å between them as it is. No layer has free carriers. That model has 1.6 Å of vacuum on each side of the monolayer, which best fitted the calculated potential about holes in such stacks. The defect has the lowest form that a search found near its site, from starts that were built by rule or proposed by learned potentials. It's named as it was built, and its bonds show what it became. Only a few of the added and near atoms have a hole. Most near ones were picked for a bond to an added atom or for the largest change of their potential in our DFT code, so they aren't typical. Each charge has the spin that a search for lower electronic states found in our DFT code, and keeps it with the hole. Of the charges that stayed at the defect, those given are up to three that HSE06 has lowest as the Fermi level crosses the gap of monolayer MoS₂, with the one at its top, and the neutral one of a bare O vacancy. None under −4 was tried, and those over +4 only for some impurities and added protons. The defect's own images are removed by that model too, with static permittivities, and its cell is lined up with the clean stack at the far atoms. The PAW files are H, Mo_sv, O, S_GW and Si_GW. VASP's warning from BRMIX comes once, as a charged cell's run starts from neutral atoms' densities, and is harmless there. Where mixing didn't settle, a run went on by direct minimisation, and any error from FEXCP is that first try's.", "known_errors": "Against measurements, this study's HSE06 values (r²SCAN's at metals) were off on average by 0.32 eV (28.4%) in 55 shifts of atoms at interfaces or defects (with the right sign in 50 of the 51 of 0.3 eV or more), 0.33 eV (12.1%) in 16 shifts between layers (with the right sign in 16 of the 16 of 0.3 eV or more) and 0.42 eV (42% of a typical shift of 1 eV) in 38 lines counted from another element's or from a metal's Fermi level. Our marks are 25% with nine right signs in ten for each of the first two groups, and 0.5 eV for the third. By those, the first misses. Without GeO₂'s values, whose miss led us to change Ge's PAW file, the first group was 0.29 eV (26.6%) off, and the first misses. 49 more measured values have no calculated one. A measured peak's assignment to a bonding is itself often inferred, and some were measured on another shell, as Ga's and Ge's 3d. Of the shifts in the first two groups, Si's 36 were 0.20 eV (10.8%) off; O's 12 were 0.50 eV (32.1%) off. As a test of the frozen core, HSE06's shifts between gas molecules were set against all-electron ΔSCF in PySCF: Si 2p was, on average over 5 shifts, 0.26 eV (12%) too large; O 1s was, on average over 15 shifts, 0.02 eV (1%) off. In r²SCAN, a cell of twice the area moved six shifts in three clean stacks by up to 0.04 eV (4% of a shift of 1 eV), and a 4 × 4 mesh of k-points by up to 0.01. A shift between two layers includes this model's interface dipole. Its error can only be judged from the band offsets, which have the functional's own error too. In our DFT code's HSE06 its barrier for holes from MoS₂ into amorphous SiO₂, as a mean over its interfaces, is 1.17 eV (30%) under one laboratory's measurement. Over this study's defects the size checks average 0.02, 0.03 and 0.07 eV at charges 0, ±1 and ±2 (about 9, 3 and 6% of the initial-state changes), though far-reaching forms have none. At ±3 and ±4, where few have one, the correction for the defect's images averages 0.4 eV (25%). No higher charge has one, so those are the least sure. ", "notes": ["With the defect in charge +2, Si67 lies 1.8 Å from its own site in the clean stack; in a cell of twice the area, where it may have relaxed to another form, the potential at these atoms differs by up to 0.46 eV in our DFT code's HSE06.", "The Fermi levels given are this cell's. With the changes of HSE06's energies in a cell of twice the area, another charge is the lowest over 4% of the gap, and charge +2 is never the lowest."], "conventions": "A shift is positive where the binding energy is higher, and counts from a layer's mean line in the clean stack: Si 2p and O 1s from that of the amorphous SiO₂. A mean line is that of the layer's regular inner atoms, with their mean initial state and the mean screening of up to three of them. A shift's initial-state part is that of the core's Kohn–Sham level in the ground state, and its final-state part is the rest, which comes from how the hole is screened. Each binding energy is calculated as a difference from the same line in a gas, and put on an absolute scale by the measured Si 2p at 107.3 eV in SiH₄ (as given in Ozaki, arXiv:1607.05544, 2016) and O 1s at 539.9 eV in H₂O (as given in Huang, J. Chem. Theory Comput., 20, 7990, 2024). A shift uses no measured value. The valence edge of monolayer MoS₂ is the lone sheet's, at the layer's middle in the clean stack, in each functional's own bands, and a crystal's includes spin–orbit coupling. Its distance from this cell's last filled level is our DFT code's, with r²SCAN's for PBEsol. A measurement from the Fermi level is higher by that level's height over the edge. An IAO charge is an atom's charge in our DFT code's intrinsic atomic orbitals, in HSE06, without the hole. Atoms keep their numbers in the clean stack. A depth counts from the plane that divides two layers, which an interface's own atoms can lie on either side of. Interface 1 is monolayer MoS₂ under amorphous SiO₂. Interface 2 is monolayer MoS₂ over amorphous SiO₂. Added atoms follow the last. A change is an atom's binding energy with the defect, less its own in the clean stack. Places in Å count from the defect's centre, with z across the layers. In the model of the images the defect is three Gaussian charges of either sign, at that centre and 4 Å above and below it, which add up to its own and are fitted to the far atoms' levels. A size check is what a cell of twice the area, relaxed again, would add to a line's initial-state part, going by the potential at that atom in our DFT code's HSE06. The values don't include it.", "mean_lines_of_the_clean_stack": [{"line": "Si 2p", "layer": "amorphous SiO₂", "inner_atoms": 35, "of_which_a_hole_counts_in_the_mean": 3, "shift_eV": "the zero", "Si 2p binding energy from the valence edge of monolayer MoS₂, eV": {"HSE06": 102.32, "r²SCAN": 102.6, "PBEsol": 102.5}, "standard_deviation_of_their_initial_state_shifts_in_PBEsol_eV": 0.13, "slope_of_the_layer's_initial_state_shifts_along_z_in_PBEsol_eV_per_nm": 0.07, "part of the line that is screening by the other layers, in the continuum model, eV": -0.06}, {"line": "O 1s", "layer": "amorphous SiO₂", "inner_atoms": 69, "of_which_a_hole_counts_in_the_mean": 3, "shift_eV": "the zero", "O 1s binding energy from the valence edge of monolayer MoS₂, eV": {"HSE06": 531.35, "r²SCAN": 531.7, "PBEsol": 531.82}, "standard_deviation_of_their_initial_state_shifts_in_PBEsol_eV": 0.13, "slope_of_the_layer's_initial_state_shifts_along_z_in_PBEsol_eV_per_nm": 0.07, "part of the line that is screening by the other layers, in the continuum model, eV": -0.06}], "the_same_atoms_in_the_clean_stack": [{"atom": "Si71", "place": "3.0 Å into the amorphous SiO₂ from interface 1", "bonds_angstrom": {"O106": 1.601, "O149": 1.629, "O136": 1.633, "O141": 1.644}, "iao_charge": 1.83, "Si 2p shift, eV": {"HSE06": -0.03, "r²SCAN": -0.03, "PBEsol": -0.02}, "parts_of_PBEsol's_shift_eV": {"initial_state": 0.13, "final_state": -0.15}}, {"atom": "Si67", "place": "3.4 Å into the amorphous SiO₂ from interface 1", "bonds_angstrom": {"O137": 1.602, "O159": 1.605, "O134": 1.617, "O106": 1.627}, "iao_charge": 1.86, "Si 2p shift, eV": {"HSE06": -0.07, "r²SCAN": -0.06, "PBEsol": -0.04}, "parts_of_PBEsol's_shift_eV": {"initial_state": 0.02, "final_state": -0.06}}, {"atom": "O90", "place": "6.3 Å into the amorphous SiO₂ from interface 1", "bonds_angstrom": {"Si73": 1.614, "Si51": 1.62}, "bond_angles_degrees": [126], "iao_charge": -0.93, "O 1s shift, eV": {"HSE06": -0.16, "r²SCAN": -0.17, "PBEsol": -0.17}, "parts_of_PBEsol's_shift_eV": {"initial_state": -0.17, "final_state": 0.0}}], "with_the_defect": [{"charge": "+2", "net_spin_moment_mu_B": 0, "Fermi levels at which our DFT code's HSE06 has it lowest of the charges that stayed at the defect, in eV over the valence edge of monolayer MoS₂ where that layer comes nearest, in a gap of 2.12 eV": [0.0, 0.08], "place": "2.7 Å into the amorphous SiO₂ from interface 1", "new_bonds_angstrom": {"Si67–O90": 1.77, "Si71–O98": 1.77}, "atoms_with_a_hole": [{"atom": "Si71", "which": "2.3 Å from the defect's centre", "place": "2.9 Å into the amorphous SiO₂ from interface 1", "bonds_angstrom": {"O136": 1.582, "O149": 1.61, "O141": 1.63, "O98": 1.765}, "iao_charge": 1.84, "Si 2p shift, eV": {"HSE06": 1.67, "r²SCAN": 1.47, "PBEsol": 1.3}, "parts_of_PBEsol's_shift_eV": {"initial_state": 2.19, "final_state": -0.89}, "change_eV": {"HSE06": 1.71, "r²SCAN": 1.49, "PBEsol": 1.32}, "parts_of_PBEsol's_change_eV": {"initial_state": 2.06, "final_state": -0.74}, "size_check_eV": 0.46}, {"atom": "Si67", "which": "3.4 Å from the defect's centre", "place": "4.5 Å into the amorphous SiO₂ from interface 1", "bonds_angstrom": {"O137": 1.574, "O134": 1.586, "O159": 1.588, "O90": 1.768}, "iao_charge": 1.83, "Si 2p shift, eV": {"HSE06": 1.75, "r²SCAN": 1.72, "PBEsol": 1.66}, "parts_of_PBEsol's_shift_eV": {"initial_state": 1.82, "final_state": -0.16}, "change_eV": {"HSE06": 1.82, "r²SCAN": 1.79, "PBEsol": 1.7}, "parts_of_PBEsol's_change_eV": {"initial_state": 1.8, "final_state": -0.1}, "size_check_eV": 0.21}, {"atom": "O90", "which": "5.0 Å from the defect's centre", "place": "5.9 Å into the amorphous SiO₂ from interface 1", "bonds_angstrom": {"Si51": 1.761, "Si67": 1.768, "Si73": 1.779}, "bond_angles_degrees": [111, 114, 128], "iao_charge": -0.84, "O 1s shift, eV": {"HSE06": 3.37, "r²SCAN": 3.33, "PBEsol": 3.2}, "parts_of_PBEsol's_shift_eV": {"initial_state": 3.57, "final_state": -0.37}, "change_eV": {"HSE06": 3.54, "r²SCAN": 3.5, "PBEsol": 3.37}, "parts_of_PBEsol's_change_eV": {"initial_state": 3.74, "final_state": -0.37}, "size_check_eV": 0.12}], "near_atoms_angstrom": {"Si71": [-2.24, 0.39, 0.2], "O141": [-2.0, -1.14, 0.71], "O136": [-1.69, 1.54, 1.13], "O94": [2.1, -1.59, -1.12], "O134": [1.46, -0.5, 2.43], "O149": [-2.61, 0.6, -1.35], "H176": [1.61, -1.93, -1.88], "O159": [2.85, 1.07, 0.93], "Si67": [2.89, -0.28, 1.78], "O130": [1.03, 2.98, 1.41], "O117": [0.46, -2.9, 2.31], "Si74": [0.72, -1.66, 3.31], "Si80": [2.56, 2.55, 1.53], "Si84": [3.0, -2.51, -0.19], "Si53": [-3.47, -1.16, 1.48], "O137": [3.51, -1.52, 1.03], "O98": [-3.96, 0.2, 0.59], "O90": [3.86, 0.11, 3.21]}, "PBEsol's initial-state changes of the near atoms' lines, with no hole, eV": {"Si71 2p": 2.06, "O141 1s": 1.91, "O136 1s": 1.94, "O94 1s": 1.14, "O134 1s": 1.6, "O149 1s": 2.01, "O159 1s": 1.67, "Si67 2p": 1.8, "O130 1s": 1.27, "O117 1s": 1.16, "Si74 2p": 1.28, "Si80 2p": 1.37, "Si84 2p": 1.11, "Si53 2p": 2.01, "O137 1s": 1.55, "O98 1s": 2.56}}, {"charge": "0", "net_spin_moment_mu_B": 0, "Fermi levels at which our DFT code's HSE06 has it lowest of the charges that stayed at the defect, in eV over the valence edge of monolayer MoS₂ where that layer comes nearest, in a gap of 2.12 eV": [0.09, 2.12], "place": "2.7 Å into the amorphous SiO₂ from interface 1", "new_bonds_angstrom": {"Si67–Si71": 2.43}, "atoms_with_a_hole": [{"atom": "Si71", "which": "1.4 Å from the defect's centre", "place": "3.3 Å into the amorphous SiO₂ from interface 1", "bonds_angstrom": {"O149": 1.651, "O136": 1.652, "O141": 1.656, "Si67": 2.425}, "iao_charge": 1.33, "Si 2p shift, eV": {"HSE06": -0.71, "r²SCAN": -0.76, "PBEsol": -0.65}, "parts_of_PBEsol's_shift_eV": {"initial_state": -0.07, "final_state": -0.58}, "change_eV": {"HSE06": -0.68, "r²SCAN": -0.73, "PBEsol": -0.63}, "parts_of_PBEsol's_change_eV": {"initial_state": -0.2, "final_state": -0.43}, "size_check_eV": 0.01}, {"atom": "Si67", "which": "1.4 Å from the defect's centre", "place": "3.5 Å into the amorphous SiO₂ from interface 1", "bonds_angstrom": {"O159": 1.615, "O137": 1.622, "O134": 1.634, "Si71": 2.425}, "iao_charge": 1.45, "Si 2p shift, eV": {"HSE06": -0.6, "r²SCAN": -0.65, "PBEsol": -0.54}, "parts_of_PBEsol's_shift_eV": {"initial_state": -0.05, "final_state": -0.49}, "change_eV": {"HSE06": -0.54, "r²SCAN": -0.59, "PBEsol": -0.5}, "parts_of_PBEsol's_change_eV": {"initial_state": -0.07, "final_state": -0.43}, "size_check_eV": 0.02}, {"atom": "O90", "which": "5.3 Å from the defect's centre", "place": "6.3 Å into the amorphous SiO₂ from interface 1", "bonds_angstrom": {"Si73": 1.618, "Si51": 1.623}, "bond_angles_degrees": [129], "iao_charge": -0.93, "O 1s shift, eV": {"HSE06": -0.15, "r²SCAN": -0.15, "PBEsol": -0.16}, "parts_of_PBEsol's_shift_eV": {"initial_state": -0.15, "final_state": -0.01}, "change_eV": {"HSE06": 0.01, "r²SCAN": 0.01, "PBEsol": 0.01}, "parts_of_PBEsol's_change_eV": {"initial_state": 0.02, "final_state": -0.01}, "size_check_eV": 0.01}], "near_atoms_angstrom": {"Si67": [1.1, -0.28, 0.84], "Si71": [-1.29, 0.03, 0.57], "O159": [1.87, 1.11, 0.58], "O149": [-2.12, 0.55, -0.76], "O137": [1.9, -1.47, 0.08], "O141": [-2.05, -1.39, 0.98], "O136": [-1.69, 1.13, 1.74], "O134": [1.24, -0.46, 2.46], "Si80": [2.4, 2.37, 1.46], "O117": [0.32, -2.8, 2.47], "Si84": [2.33, -2.97, -0.38], "Si74": [0.64, -1.57, 3.46], "Si75": [-3.75, 0.4, -0.79], "O130": [1.25, 3.49, 1.5], "O94": [1.61, -3.19, -1.8], "Si56": [-2.43, 2.55, 1.99], "Si53": [-3.55, -1.21, 1.6], "O90": [3.91, -0.09, 3.57]}, "PBEsol's initial-state changes of the near atoms' lines, with no hole, eV": {"Si67 2p": -0.07, "Si71 2p": -0.2, "O159 1s": 0.12, "O149 1s": -0.01, "O137 1s": 0.15, "O141 1s": -0.06, "O136 1s": -0.07, "O134 1s": -0.01, "Si80 2p": 0.07, "O117 1s": -0.1, "Si84 2p": 0.11, "Si74 2p": -0.01, "Si75 2p": -0.04, "O130 1s": 0.0, "O94 1s": -0.06, "Si56 2p": -0.06, "Si53 2p": -0.07}}], "agreement_of_the_functionals_on_the_changes": {"margin": 0.1, "all methods": {"on_each_atom's_sign": {"agree": 5, "disagree": 0, "too_close_to_tell": 1}, "on_each_pair's_order": {"agree": 15, "disagree": 0}}, "r²SCAN against HSE06": {"on_each_atom's_sign": {"agree": 5, "disagree": 0, "too_close_to_tell": 1}, "on_each_pair's_order": {"agree": 15, "disagree": 0}, "mean_difference": -0.065, "mean_absolute_difference_as_percent_of_the_mean_size": 4.7, "mean_absolute_difference_in_changes_between_atoms_as_percent_of_their_mean_size": 3.9}, "PBEsol against HSE06": {"on_each_atom's_sign": {"agree": 5, "disagree": 0, "too_close_to_tell": 1}, "on_each_pair's_order": {"agree": 15, "disagree": 0}, "mean_difference": -0.0983, "mean_absolute_difference_as_percent_of_the_mean_size": 9.3, "mean_absolute_difference_in_changes_between_atoms_as_percent_of_their_mean_size": 9.9}}, "median minutes for one hole on 32 CPUs, with each functional starting from the last one's orbitals": {"PBEsol": 2.1, "r²SCAN": 3.4, "HSE06": 14.7}, "run_times": ["single points of the ground state in VASP, in PBEsol, then r²SCAN, then HSE06, 3 runs (182 to 183 atoms): 1,782 to 2,381 s each on 32 vCPUs (AMD EPYC).", "single points with a core hole in VASP, in PBEsol, then r²SCAN, then HSE06, 15 runs (182 to 183 atoms): 851 to 2,087 s each on 32 vCPUs (AMD EPYC, Intel Xeon)."]}